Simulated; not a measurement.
{"formula": "SrMg2In3", "space_group": "Cmcm", "property": "electric field gradients and quadrupole couplings", "method": {"name": "r²SCAN", "program": "dft", "known_error": "In our tests on 74 crystals, 83 quadrupole couplings of various elements lay typically 10% from the measured ones, and within 25% four times in five, though small ones can be far off."}, "notes": ["The gradients are for atoms at rest. Vzz is the tensor's principal value of largest size. A coupling is the size of eQVzz/h, for the isotope's tabulated quadrupole moment Q (Stone, IAEA, INDC(NDS)-0833, 2021). A site's number counts its element's sites in the structure's order.", "Spin–orbit coupling is left out, which can move the gradients at and beside In. In our tests it moved some heavy elements' by next to nothing, and Bi's in Bi₂Se₃ by over half."], "caution": "Some of these results are doubtful; see the notes after them.", "values": {"sites": {"Sr": {"Vzz_1e21_V_per_m2": 2.75, "asymmetry": 0.51, "isotope": "87Sr", "quadrupole_coupling_size_MHz": 20.3, "highest_NQR_line_MHz": 3.3}, "Mg": {"Vzz_1e21_V_per_m2": 0.6, "asymmetry": 0.54, "isotope": "25Mg", "quadrupole_coupling_size_MHz": 2.89, "highest_NQR_line_MHz": 0.824}, "In1": {"Vzz_1e21_V_per_m2": 9.54, "asymmetry": 0.2, "Vzz_axis": "along c", "isotope": "115In", "quadrupole_coupling_size_MHz": 178, "highest_NQR_line_MHz": 29.6}, "In2": {"Vzz_1e21_V_per_m2": -8.45, "asymmetry": 0.31, "Vzz_axis": "towards a neighbouring In", "isotope": "115In", "quadrupole_coupling_size_MHz": 158, "highest_NQR_line_MHz": 26.1}}}, "structure": {"cell": {"a": 11.14, "b": 9.032, "c": 6.602}, "sites": [["Sr", "4c", 0, 0.1613, 0.25], ["Mg", "8e", 0.2805, 0, 0], ["In", "4c", 0, 0.5308, 0.25], ["In", "8g", 0.1413, 0.8008, 0.25]], "relaxed_in": "r²SCAN", "starting_structure": "a calculated one from the Alexandria database"}, "ground_state": {"method": "r²SCAN", "program": "dft", "energy_above_hull_meV_per_atom": 82, "magnetic_order": "none"}, "notes_on_the_results": {"notes": ["By Löwdin's projections, In1's p orbital along the axis of Vzz holds 0.77 electrons, and the two across it 0.92 each on average; In2's p orbital along the axis of Vzz holds 0.95 electrons, and the two across it 0.86 each on average. These counts move charge from anions to cations, so they compare only between sites with like neighbours, and to about 0.03 electron. In our tests an imbalance of under 0.2 electron followed the gradient poorly.", "At Sr and Mg, a coarser mesh of k-points may change the gradient by up to a quarter, or by 0.04 × 10²¹ V/m² where it is small.", "The remaining notes are on the crystal's structure and ground state.", "The crystal's relaxation moved far from the starting structure."]}, "run_times": {"this_property": ["r²SCAN single point with electric field gradients, 2 runs (12 atoms): 14 s (576 k-points) and 18 s (288 k-points) on 16 vCPUs (Intel Xeon).", "r²SCAN single point (12 atoms, 288 k-points): 7 s on 16 vCPUs (AMD EPYC).", "Together these used 10 vCPU-minutes."]}}